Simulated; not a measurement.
{"formula": "LiCu(SO4)F", "space_group": "C2/c", "property": "relaxed structure and formation energy", "method": {"name": "r²SCAN", "program": "dft", "known_error": "On oxides and halides in our tests, it missed measured formation enthalpies by 0.07 eV per atom and volumes by 1% on average. Its competing phases and elements may have used any of our builds. Put on one zero, their energies agreed within 0.13 meV per atom in nine of ten, but about one magnetic run in fifty ended in another state."}, "notes": ["A learned potential took the relaxation's first steps, and DFT finished it. No distortion of lower symmetry was looked for, except any that an order of spins or orbitals brings, so the crystal may be unstable against one.", "The hull is built from a list of measured and predicted phases of these elements, in the same method. Most of those were relaxed by a learned potential and then loosely by DFT, which in a few left the potential's cell as it was.", "In our tests the cohesive energies of 22 transition metals missed by 0.4 eV per atom on average, and a compound carries its elements' errors in proportion.", "A label such as O1 counts that element's sites, in the structure's order.", "Our list of phases has no other structure of this formula, so none was compared.", "Its gap is called direct or indirect in the zone of the magnetic cell, which is twice as large as the crystal's primitive cell and folds its bands.", "r²SCAN can choose the wrong magnetic order, or give one to a crystal that really has none."], "caution": "Some of these results are doubtful; see the notes after them.", "structure": {"cell": {"a": 12.795, "b": 6.103, "c": 10.077, "beta": 117.19}, "sites": [["Li", "8f", 0.0445, 0.2313, 0.4947], ["Cu", "8f", 0.1417, 0.0982, 0.8318], ["S", "8f", 0.1707, 0.412, 0.2923], ["O", "8f", 0.0852, 0.4474, 0.1378], ["O", "8f", 0.1402, 0.2188, 0.3577], ["O", "8f", 0.1759, 0.4023, 0.8907], ["O", "8f", 0.209, 0.1224, 0.6935], ["F", "8f", 0.0275, 0.0866, 0.902]], "relaxed_in": "r²SCAN", "before_relaxation": {"source": "a calculated one from the Materials Project", "space_group": "C2/c", "cell": {"a": 13.036, "b": 6.161, "c": 10.189, "beta": 116.3}, "sites": [["Li", "8f", 0.0443, 0.2405, 0.494], ["Cu", "8f", 0.1426, 0.102, 0.8331], ["S", "8f", 0.171, 0.4096, 0.2928], ["O", "8f", 0.0857, 0.4476, 0.1423], ["O", "8f", 0.1413, 0.2169, 0.3592], ["O", "8f", 0.1778, 0.4066, 0.8928], ["O", "8f", 0.2118, 0.1259, 0.6973], ["F", "8f", 0.0261, 0.0925, 0.8996]]}}, "values": {"formation_energy_eV_per_atom": -1.703, "energy_above_hull_meV_per_atom": 4, "cohesive_energy_eV_per_atom": 4.29, "band_gap_eV": 1.61, "gap_is_direct": false, "least_direct_gap_eV": 1.64, "density_g_per_cm3": 3.52, "volume_Å3_per_atom": 10.94, "magnetic_order": "antiferromagnetic", "kind_of_order_is_decided_in_this_method": true, "net_moment_μB_per_formula_unit": 0.0, "dimensions_of_bonding": 3, "is_polar": false, "nearest_neighbours_Å": {"S–O": 1.45, "Cu–F": 1.89, "Li–F": 1.89}, "neighbours": {"Li": "2 F at 1.89 and 2.12 Å and 4 O at 2.06 to 2.35 Å", "Cu": "2 F at 1.89 and 2.36 Å and 4 O (1 at 1.94, 2 at 1.95 and 1 at 2.70 Å)", "S": "4 O (1 at 1.45 and 3 at 1.49 Å)", "O1": "1 S at 1.45 Å and 2 Li at 2.06 and 2.35 Å", "O2 and O4": "1 S at 1.49 Å, 1 Cu at 1.95 Å (S–O–Cu 134 to 135°) and 1 Li at 2.23 to 2.24 Å", "O3": "1 S at 1.49 Å and 2 Cu at 1.94 and 2.70 Å", "F": "2 Li at 1.89 and 2.12 Å and 2 Cu at 1.89 and 2.36 Å"}, "shortest_distances_of_other_pairs_Å": {"Li–Li": 3.06, "Li–Cu": 3.14, "Cu–Cu": 3.23}, "lowest_mixture_of_other_formulas": [{"formula": "CuSO4", "space_group": "Pnma", "share_of_atoms": 0.75, "formation_energy_eV_per_atom": -1.219, "structure_is_from": "the Materials Project"}, {"formula": "LiF", "space_group": "Fm-3m", "share_of_atoms": 0.25, "formation_energy_eV_per_atom": -3.171, "structure_is_from": "the Materials Project"}], "energy_above_that_mixture_meV_per_atom": 4}, "notes_on_the_results": {"notes": ["Through its 4 O and 2 F, Li shares edges with 2 Li and 2 Cu, and corners with 2 Cu and 4 S. Through its 4 O and 2 F, Cu shares edges with 2 Li and 2 Cu, and corners with 2 Li and 4 S. Through its 4 O, S shares corners with 4 Li and 4 Cu.", "The formation energy is relative to bcc Li, fcc Cu, orthorhombic S₈, O₂ molecules and F₂ molecules.", "The relaxed crystal is itself among the listed phases, one from the Materials Project, and the Materials Project or the COD lists a sample in its space group.", "Without a U, the gap in r²SCAN of a compound with moments on an open d shell can be several times too narrow."]}, "run_times": {"relaxation_and_ground_state": ["The learned potential PET-MAD, first guess at the structure, which DFT may not use (32 atoms): 20 s on 4 vCPUs (AMD EPYC).", "r²SCAN single point, 19 runs (spin-polarised): from 9 s (32 atoms, 30 k-points, light settings) to 1.8 min (64 atoms, 60 k-points) on 16 vCPUs (AMD EPYC), summing to 6.8 min.", "r²SCAN single point (32 atoms, 30 k-points, light settings): 18 s on 4 vCPUs (AMD EPYC).", "r²SCAN relaxation (32 atoms, 30 k-points, spin-polarised, 8 steps): 22 s on 16 vCPUs (AMD EPYC).", "r²SCAN single point with band energies, 2 runs (64 atoms, 60 k-points, spin-polarised): 4.8 min (bands at 59 k-points) and 5.7 min (bands at 82 k-points) on 16 vCPUs (AMD EPYC).", "Together these used 4.8 vCPU-hours."]}}